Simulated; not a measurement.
{"material": "amorphous Ti₀.₉Hf₀.₁O₁.₂₂N₀.₅₂ on GaN", "family": "amorphous insulators on GaN and silicon carbide", "design": {"channel": "GaN", "host": "Ti", "guest": "Hf", "share": 0.1, "nitrogen": 0.3}, "what": "one periodic stack of amorphous Ti₀.₉Hf₀.₁O₁.₂₂N₀.₅₂ and GaN(0001), with two interfaces", "formula": "Ga120Hf4Ti37H18N144O55", "method": "Quenched from the melt with the learned potential PET-MAD, and partly relaxed in r²SCAN with the channel's inner planes held. The barriers use this stack's line-up, HSE06 edges for the channel, and dielectric-dependent PBE0 edges for the vibrating glass. The channel is two mirrored halves, whose backs are capped with hydrogen and face each other across a gap.", "check_against_measurements": {"summary": "Barriers for holes were compared with 18 photoemission values from three groups, mostly of simple oxides on GaN. A change of insulator within one group's values was 0.63 eV off, against 1.03 eV for predicting no change, but among the metal oxides alone it was hardly better than predicting no change. Barriers for electrons failed the same check (1.6 eV off, no better than no change), and oxynitrides, the interface's own dipole and the other properties are unchecked.", "properties": {"barrier for holes": {"bar": "missed, with an error in a change of 0.63 eV, where 0.5 was allowed and predicting no change gives 1.03", "least_change_taken_as_resolved": "0.65 eV"}}, "failed": {"barrier for electrons": "an error in a change of 1.63 eV, against a bar of 0.50 and 1.60 for predicting no change"}}, "known_limit": "Against 12 measured cases on GaN and SiC, ten of this method's conduction edges were within about 0.8 eV, as often high as low. MgO's was about 3 eV too low, and that of an oxide of Al and Ti 1.5 eV too high. So a change in the barrier for electrons between insulators was no better than predicting none.", "caveats": ["By our own rule, a cell is partly crystallised if its cations' strongest Bragg peak is over half a perfect crystal's. Glassy ones have 0.15 to 0.4 of it, and some lie between.", "The hybrid's gaps of these glasses can miss those of real films by about 2 eV either way. Silica's is 9.9 eV against a measured 8.9 (Afanas'ev and Stesmans, 2000), and MgO's barriers on GaN are 2.3 eV for holes and 0.1 for electrons, against a measured 1.2 and 2.8 (Supardan and colleagues, 2019)."], "against_photoemission": "This very pair wasn't compared. In the check's TiO₂ on GaN, the insulator's conduction edge over the channel's valence edge is 0.53 eV above one group's measured value, and the barrier for holes is 0.34 eV above one group's measured value. Nitrogen moves the valence edge, and this design may miss by another amount.", "quench_ps": 14.4, "partly_crystallised": false, "strongest_bragg_peak_of_the_cations": 0.48, "barriers_ev": {"electrons": 0.097, "holes": -0.034}, "r2scan_gap_at_one_k_point_ev": 2.08, "largest_force_left_ev_angstrom": 0.032, "structure_from_learned_potential": {"lattice_angstrom": [[9.567, 5.524, 0.0], [-9.567, 5.524, 0.0], [0.0, 0.0, 43.53]], "sites_fractional": [["Ga", 0.9975, 0.5, 0.6443], ["Ga", 0.167, 0.8335, 0.6438], ["Ga", 0.0012, 0.9989, 0.6431], ["Ga", 0.166, 0.3319, 0.6417], ["Ga", 0.3275, 0.6641, 0.6476], ["Ga", 0.3323, 0.1664, 0.6427], ["Ga", 0.5028, 0.506, 0.6452], ["Ga", 0.6686, 0.8358, 0.6462], ["Ga", 0.4985, 0.0032, 0.6438], ["Ga", 0.6663, 0.3344, 0.6427], ["Ga", 0.8328, 0.6692, 0.6435], ["Ga", 0.8291, 0.1668, 0.6435], ["N", 0.1643, 0.6654, 0.6302], ["N", 0.3306, 0.9989, 0.6285], ["N", 0.1656, 0.166, 0.6283], ["N", 0.3332, 0.5021, 0.6308], ["N", 0.4974, 0.8321, 0.6324], ["N", 0.4993, 0.3366, 0.6304], ["N", 0.6679, 0.6713, 0.6292], ["N", 0.8339, 0.0021, 0.6304], ["N", 0.6659, 0.1678, 0.6284], ["N", 0.8333, 0.5019, 0.6291], ["N", 0.0014, 0.8329, 0.6289], ["N", 0.9976, 0.3338, 0.6296], ["Ga", 0.1667, 0.6665, 0.5852], ["Ga", 0.3328, 0.9995, 0.5843], ["Ga", 0.1664, 0.1662, 0.584], ["Ga", 0.334, 0.5012, 0.5853], ["Ga", 0.4996, 0.8326, 0.5861], ["Ga", 0.5, 0.3343, 0.5849], ["Ga", 0.667, 0.6676, 0.5849], ["Ga", 0.8331, 0.9999, 0.5851], ["Ga", 0.6666, 0.1668, 0.5842], ["Ga", 0.8339, 0.5006, 0.5846], ["Ga", 0.0005, 0.8331, 0.5845], ["Ga", 0.9992, 0.3335, 0.5846], ["N", 0.0, 0.5, 0.5702], ["N", 0.1667, 0.8333, 0.5702], ["N", 0.0, 0.0, 0.5702], ["N", 0.1667, 0.3333, 0.5702], ["N", 0.3333, 0.6667, 0.5702], ["N", 0.3333, 0.1667, 0.5702], ["N", 0.5, 0.5, 0.5702], ["N", 0.6667, 0.8333, 0.5702], ["N", 0.5, 0.0, 0.5702], ["N", 0.6667, 0.3333, 0.5702], ["N", 0.8333, 0.6667, 0.5702], ["N", 0.8333, 0.1667, 0.5702], ["Ga", 0.0, 0.5, 0.5252], ["Ga", 0.1667, 0.8333, 0.5252], ["Ga", 0.0, 0.0, 0.5252], ["Ga", 0.1667, 0.3333, 0.5252], ["Ga", 0.3333, 0.6667, 0.5252], ["Ga", 0.3333, 0.1667, 0.5252], ["Ga", 0.5, 0.5, 0.5252], ["Ga", 0.6667, 0.8333, 0.5252], ["Ga", 0.5, 0.0, 0.5252], ["Ga", 0.6667, 0.3333, 0.5252], ["Ga", 0.8333, 0.6667, 0.5252], ["Ga", 0.8333, 0.1667, 0.5252], ["N", 0.1667, 0.6667, 0.5105], ["N", 0.3333, 1.0, 0.5105], ["N", 0.1667, 0.1667, 0.5105], ["N", 0.3333, 0.5, 0.5105], ["N", 0.5, 0.8333, 0.5105], ["N", 0.5, 0.3333, 0.5105], ["N", 0.6667, 0.6667, 0.5105], ["N", 0.8333, 1.0, 0.5105], ["N", 0.6667, 0.1667, 0.5105], ["N", 0.8333, 0.5, 0.5105], ["N", 0.0, 0.8333, 0.5105], ["N", 1.0, 0.3333, 0.5105], ["Ga", 0.1667, 0.6667, 0.4656], ["Ga", 0.3333, 1.0, 0.4656], ["Ga", 0.1667, 0.1667, 0.4656], ["Ga", 0.3333, 0.5, 0.4656], ["Ga", 0.5, 0.8333, 0.4656], ["Ga", 0.5, 0.3333, 0.4656], ["Ga", 0.6667, 0.6667, 0.4656], ["Ga", 0.8333, 1.0, 0.4656], ["Ga", 0.6667, 0.1667, 0.4656], ["Ga", 0.8333, 0.5, 0.4656], ["Ga", 0.0, 0.8333, 0.4656], ["Ga", 1.0, 0.3333, 0.4656], ["N", 0.0, 0.5, 0.4509], ["N", 0.1667, 0.8333, 0.4509], ["N", 0.0, 0.0, 0.4509], ["N", 0.1667, 0.3333, 0.4509], ["N", 0.3333, 0.6667, 0.4509], ["N", 0.3333, 0.1667, 0.4509], ["N", 0.5, 0.5, 0.4509], ["N", 0.6667, 0.8333, 0.4509], ["N", 0.5, 0.0, 0.4509], ["N", 0.6667, 0.3333, 0.4509], ["N", 0.8333, 0.6667, 0.4509], ["N", 0.8333, 0.1667, 0.4509], ["Ga", 0.0, 0.5, 0.4059], ["Ga", 0.1667, 0.8333, 0.4059], ["Ga", 0.0, 0.0, 0.4059], ["Ga", 0.1667, 0.3333, 0.4059], ["Ga", 0.3333, 0.6667, 0.4059], ["Ga", 0.3333, 0.1667, 0.4059], ["Ga", 0.5, 0.5, 0.4059], ["Ga", 0.6667, 0.8333, 0.4059], ["Ga", 0.5, 0.0, 0.4059], ["Ga", 0.6667, 0.3333, 0.4059], ["Ga", 0.8333, 0.6667, 0.4059], ["Ga", 0.8333, 0.1667, 0.4059], ["N", 0.1667, 0.6667, 0.3912], ["N", 0.3333, 1.0, 0.3912], ["N", 0.1667, 0.1667, 0.3912], ["N", 0.3333, 0.5, 0.3912], ["N", 0.5, 0.8333, 0.3912], ["N", 0.5, 0.3333, 0.3912], ["N", 0.6667, 0.6667, 0.3912], ["N", 0.8333, 1.0, 0.3912], ["N", 0.6667, 0.1667, 0.3912], ["N", 0.8333, 0.5, 0.3912], ["N", 0.0, 0.8333, 0.3912], ["N", 1.0, 0.3333, 0.3912], ["H", 0.3333, 1.0, 0.3678], ["H", 0.1667, 0.1667, 0.3678], ["H", 0.3333, 0.5, 0.3678], ["H", 0.5, 0.8333, 0.3678], ["H", 0.6667, 0.6667, 0.3678], ["H", 0.6667, 0.1667, 0.3678], ["H", 0.8333, 0.5, 0.3678], ["H", 0.0, 0.8333, 0.3678], ["H", 1.0, 0.3333, 0.3678], ["Ga", 0.9964, 0.4967, 0.0005], ["Ga", 0.1632, 0.8291, 0.0013], ["Ga", 0.9976, 0.9968, 0.9993], ["Ga", 0.1627, 0.3312, 0.001], ["Ga", 0.3305, 0.6624, 0.0007], ["Ga", 0.3316, 0.1639, 0.0017], ["Ga", 0.4985, 0.4983, 0.0027], ["Ga", 0.665, 0.8315, 0.9982], ["Ga", 0.4977, 0.999, 0.9972], ["Ga", 0.6638, 0.3314, 0.0004], ["Ga", 0.8317, 0.6668, 0.0016], ["Ga", 0.8306, 0.1631, 0.9984], ["N", 0.1647, 0.6623, 0.0154], ["N", 0.3323, 0.9956, 0.0144], ["N", 0.1642, 0.1641, 0.0144], ["N", 0.3302, 0.4958, 0.0156], ["N", 0.4978, 0.8326, 0.0131], ["N", 0.4981, 0.3309, 0.0157], ["N", 0.6652, 0.6676, 0.0155], ["N", 0.8301, 0.9982, 0.0142], ["N", 0.6642, 0.1632, 0.0137], ["N", 0.8305, 0.4988, 0.0152], ["N", 0.999, 0.8335, 0.0157], ["N", 0.994, 0.3288, 0.015], ["Ga", 0.1665, 0.6658, 0.0598], ["Ga", 0.3339, 0.999, 0.0594], ["Ga", 0.166, 0.1661, 0.0595], ["Ga", 0.3327, 0.4994, 0.0601], ["Ga", 0.5003, 0.8339, 0.0587], ["Ga", 0.5002, 0.3331, 0.0602], ["Ga", 0.6671, 0.6679, 0.06], ["Ga", 0.8328, 0.9999, 0.059], ["Ga", 0.6665, 0.1657, 0.0589], ["Ga", 0.8331, 0.4999, 0.0598], ["Ga", 0.0001, 0.8338, 0.0599], ["Ga", 0.9986, 0.3324, 0.0596], ["N", 0.0, 0.5, 0.0744], ["N", 0.1667, 0.8333, 0.0744], ["N", 0.0, 0.0, 0.0744], ["N", 0.1667, 0.3333, 0.0744], ["N", 0.3333, 0.6667, 0.0744], ["N", 0.3333, 0.1667, 0.0744], ["N", 0.5, 0.5, 0.0744], ["N", 0.6667, 0.8333, 0.0744], ["N", 0.5, 0.0, 0.0744], ["N", 0.6667, 0.3333, 0.0744], ["N", 0.8333, 0.6667, 0.0744], ["N", 0.8333, 0.1667, 0.0744], ["Ga", 0.0, 0.5, 0.1193], ["Ga", 0.1667, 0.8333, 0.1193], ["Ga", 0.0, 0.0, 0.1193], ["Ga", 0.1667, 0.3333, 0.1193], ["Ga", 0.3333, 0.6667, 0.1193], ["Ga", 0.3333, 0.1667, 0.1193], ["Ga", 0.5, 0.5, 0.1193], ["Ga", 0.6667, 0.8333, 0.1193], ["Ga", 0.5, 0.0, 0.1193], ["Ga", 0.6667, 0.3333, 0.1193], ["Ga", 0.8333, 0.6667, 0.1193], ["Ga", 0.8333, 0.1667, 0.1193], ["N", 0.1667, 0.6667, 0.134], ["N", 0.3333, 1.0, 0.134], ["N", 0.1667, 0.1667, 0.134], ["N", 0.3333, 0.5, 0.134], ["N", 0.5, 0.8333, 0.134], ["N", 0.5, 0.3333, 0.134], ["N", 0.6667, 0.6667, 0.134], ["N", 0.8333, 1.0, 0.134], ["N", 0.6667, 0.1667, 0.134], ["N", 0.8333, 0.5, 0.134], ["N", 0.0, 0.8333, 0.134], ["N", 1.0, 0.3333, 0.134], ["Ga", 0.1667, 0.6667, 0.179], ["Ga", 0.3333, 1.0, 0.179], ["Ga", 0.1667, 0.1667, 0.179], ["Ga", 0.3333, 0.5, 0.179], ["Ga", 0.5, 0.8333, 0.179], ["Ga", 0.5, 0.3333, 0.179], ["Ga", 0.6667, 0.6667, 0.179], ["Ga", 0.8333, 1.0, 0.179], ["Ga", 0.6667, 0.1667, 0.179], ["Ga", 0.8333, 0.5, 0.179], ["Ga", 0.0, 0.8333, 0.179], ["Ga", 1.0, 0.3333, 0.179], ["N", 0.0, 0.5, 0.1937], ["N", 0.1667, 0.8333, 0.1937], ["N", 0.0, 0.0, 0.1937], ["N", 0.1667, 0.3333, 0.1937], ["N", 0.3333, 0.6667, 0.1937], ["N", 0.3333, 0.1667, 0.1937], ["N", 0.5, 0.5, 0.1937], ["N", 0.6667, 0.8333, 0.1937], ["N", 0.5, 0.0, 0.1937], ["N", 0.6667, 0.3333, 0.1937], ["N", 0.8333, 0.6667, 0.1937], ["N", 0.8333, 0.1667, 0.1937], ["Ga", 0.0, 0.5, 0.2387], ["Ga", 0.1667, 0.8333, 0.2387], ["Ga", 0.0, 0.0, 0.2387], ["Ga", 0.1667, 0.3333, 0.2387], ["Ga", 0.3333, 0.6667, 0.2387], ["Ga", 0.3333, 0.1667, 0.2387], ["Ga", 0.5, 0.5, 0.2387], ["Ga", 0.6667, 0.8333, 0.2387], ["Ga", 0.5, 0.0, 0.2387], ["Ga", 0.6667, 0.3333, 0.2387], ["Ga", 0.8333, 0.6667, 0.2387], ["Ga", 0.8333, 0.1667, 0.2387], ["N", 0.1667, 0.6667, 0.2534], ["N", 0.3333, 1.0, 0.2534], ["N", 0.1667, 0.1667, 0.2534], ["N", 0.3333, 0.5, 0.2534], ["N", 0.5, 0.8333, 0.2534], ["N", 0.5, 0.3333, 0.2534], ["N", 0.6667, 0.6667, 0.2534], ["N", 0.8333, 1.0, 0.2534], ["N", 0.6667, 0.1667, 0.2534], ["N", 0.8333, 0.5, 0.2534], ["N", 0.0, 0.8333, 0.2534], ["N", 1.0, 0.3333, 0.2534], ["H", 0.3333, 1.0, 0.2768], ["H", 0.1667, 0.1667, 0.2768], ["H", 0.3333, 0.5, 0.2768], ["H", 0.5, 0.8333, 0.2768], ["H", 0.6667, 0.6667, 0.2768], ["H", 0.6667, 0.1667, 0.2768], ["H", 0.8333, 0.5, 0.2768], ["H", 0.0, 0.8333, 0.2768], ["H", 1.0, 0.3333, 0.2768], ["N", 0.8415, 0.6737, 0.687], ["O", 0.131, 0.6052, 0.7633], ["O", 0.835, 0.9812, 0.9053], ["O", 0.8633, 0.3519, 0.8623], ["O", 0.0162, 0.9817, 0.6854], ["O", 0.3331, 0.4977, 0.9103], ["O", 0.5649, 0.1884, 0.8466], ["O", 0.8366, 0.6785, 0.9587], ["O", 0.0228, 0.3539, 0.9077], ["Ti", 0.8126, 0.3494, 0.9337], ["Ti", 0.632, 0.4682, 0.9324], ["O", 0.1763, 0.7738, 0.8099], ["Ti", 0.1979, 0.0729, 0.8824], ["O", 0.0232, 0.0659, 0.8566], ["N", 0.3148, 0.21, 0.8566], ["Hf", 0.0108, 0.1694, 0.9309], ["O", 0.6483, 0.0282, 0.7296], ["Ti", 0.4622, 0.7811, 0.8649], ["Ti", 0.6436, 0.6758, 0.7137], ["O", 0.1817, 0.8367, 0.6878], ["N", 0.3482, 0.8556, 0.7346], ["O", 0.6904, 0.524, 0.7352], ["Hf", 0.1909, 0.7737, 0.8692], ["Ti", 0.2269, 0.6057, 0.8065], ["Ti", 0.8098, 0.8272, 0.7804], ["O", 0.1337, 0.3291, 0.9589], ["N", 0.8012, 0.3605, 0.7402], ["N", 0.2763, 0.2836, 0.7423], ["O", 0.8261, 0.1587, 0.9535], ["Ti", 0.8394, 0.8374, 0.936], ["O", 0.637, 0.9801, 0.877], ["Ti", 0.845, 0.4546, 0.8264], ["N", 0.1967, 0.0228, 0.7358], ["O", 0.9787, 0.1353, 0.7268], ["Ti", 0.6926, 0.4108, 0.7682], ["O", 0.7548, 0.9651, 0.7688], ["O", 0.3026, 0.1502, 0.6845], ["N", 0.1383, 0.6341, 0.907], ["Ti", 0.3389, 0.1709, 0.7615], ["N", 0.9742, 0.9917, 0.956], ["O", 0.4837, 0.1683, 0.7365], ["N", 0.8667, 0.5517, 0.7862], ["Ti", 0.8225, 0.5071, 0.7082], ["O", 0.6904, 0.352, 0.6854], ["O", 0.3154, 0.0188, 0.9034], ["Ti", 0.1984, 0.6971, 0.7179], ["N", 0.811, 0.4986, 0.9117], ["O", 0.6436, 0.6344, 0.9115], ["N", 0.8048, 0.1081, 0.8359], ["Ti", 0.3811, 0.9244, 0.8082], ["O", 0.5272, 0.5544, 0.6861], ["Hf", 0.0923, 0.9833, 0.8162], ["O", 0.7243, 0.5095, 0.8459], ["O", 0.4849, 0.7829, 0.9079], ["Ti", 0.9734, 0.8256, 0.7115], ["O", 0.3475, 0.1511, 0.9599], ["Ti", 0.4526, 0.1477, 0.931], ["Ti", 0.6331, 0.1766, 0.711], ["Ti", 0.3328, 0.0016, 0.7097], ["O", 0.9543, 0.245, 0.7859], ["N", 0.1407, 0.1768, 0.7996], ["O", 0.5146, 0.5124, 0.9603], ["O", 0.8749, 0.9352, 0.8161], ["Ti", 0.7814, 0.9318, 0.8571], ["O", 0.3944, 0.9023, 0.8508], ["Ti", 0.154, 0.3054, 0.7694], ["O", 0.2509, 0.4655, 0.7916], ["O", 0.3267, 0.6297, 0.9585], ["N", 0.2575, 0.6349, 0.852], ["N", 0.9944, 0.8497, 0.7807], ["Ti", 0.5094, 0.8676, 0.7559], ["O", 0.5125, 0.0173, 0.9529], ["Ti", 0.7028, 0.1722, 0.8641], ["O", 0.0283, 0.481, 0.8157], ["Ti", 0.0179, 0.1946, 0.8293], ["O", 0.1336, 0.3001, 0.6839], ["O", 0.9617, 0.7795, 0.9074], ["O", 0.1307, 0.911, 0.8563], ["Ti", 0.8485, 0.633, 0.8794], ["O", 0.6757, 0.6561, 0.7963], ["Ti", 0.7977, 0.9852, 0.7235], ["O", 0.0705, 0.3902, 0.7398], ["Hf", 0.6466, 0.9803, 0.9259], ["O", 0.4704, 0.489, 0.8539], ["Ti", 0.5, 0.6427, 0.933], ["N", 0.9916, 0.4922, 0.9566], ["O", 0.5486, 0.7302, 0.7402], ["Ti", 0.9958, 0.3144, 0.7034], ["N", 0.5519, 0.015, 0.7883], ["Ti", 0.6337, 0.627, 0.8372], ["O", 0.0085, 0.6862, 0.7307], ["O", 0.981, 0.4765, 0.6881], ["Ti", 0.9496, 0.4119, 0.7714], ["Ti", 0.441, 0.224, 0.8258], ["O", 0.1817, 0.2026, 0.9069], ["O", 0.696, 0.8488, 0.6887], ["Ti", 0.0657, 0.4649, 0.87], ["Ti", 0.0066, 0.665, 0.9364], ["O", 0.2779, 0.6448, 0.689], ["O", 0.1349, 0.796, 0.9598], ["N", 0.6617, 0.8257, 0.9539], ["N", 0.3184, 0.0626, 0.8023], ["N", 0.8313, 0.8324, 0.7342], ["Ti", 0.1664, 0.1496, 0.7112], ["N", 0.5999, 0.7832, 0.8421], ["O", 0.3899, 0.7594, 0.7909], ["N", 0.4878, 0.3275, 0.9094], ["O", 0.6856, 0.1846, 0.9077], ["N", 0.7573, 0.3015, 0.7989], ["Ti", 0.7473, 0.1172, 0.7949], ["Ti", 0.1644, 0.5107, 0.9346], ["O", 0.5079, 0.3281, 0.7888], ["O", 0.8181, 0.1771, 0.6873], ["O", 0.7976, 0.7585, 0.8611], ["O", 0.9895, 0.621, 0.8579], ["Ti", 0.0376, 0.7101, 0.777], ["Ti", 0.3685, 0.3707, 0.8865], ["N", 0.4994, 0.059, 0.6845], ["O", 0.1182, 0.3466, 0.8533], ["N", 0.6611, 0.3319, 0.9567]]}, "structure_after_r2scan": {"lattice_angstrom": [[9.567, 5.524, 0.0], [-9.567, 5.524, 0.0], [0.0, 0.0, 43.53]], "sites_fractional": [["Ga", 0.9983, 0.4996, 0.6445], ["Ga", 0.1678, 0.8331, 0.6441], ["Ga", 0.0019, 0.9983, 0.6437], ["Ga", 0.1666, 0.3319, 0.642], ["Ga", 0.3284, 0.6637, 0.6475], ["Ga", 0.3321, 0.1658, 0.6431], ["Ga", 0.5036, 0.506, 0.6457], ["Ga", 0.6694, 0.835, 0.6464], ["Ga", 0.4989, 0.0027, 0.6437], ["Ga", 0.6667, 0.3339, 0.6429], ["Ga", 0.8338, 0.6686, 0.6439], ["Ga", 0.8298, 0.1666, 0.6439], ["N", 0.1651, 0.6654, 0.6301], ["N", 0.3311, 0.999, 0.6286], ["N", 0.1658, 0.1657, 0.6285], ["N", 0.334, 0.5016, 0.6308], ["N", 0.4986, 0.8318, 0.6323], ["N", 0.4996, 0.3361, 0.6306], ["N", 0.6687, 0.6709, 0.6293], ["N", 0.8348, 0.0018, 0.6305], ["N", 0.6669, 0.1679, 0.6285], ["N", 0.8337, 0.501, 0.6292], ["N", 0.0022, 0.833, 0.6291], ["N", 0.9984, 0.3334, 0.6296], ["Ga", 0.1667, 0.6665, 0.5853], ["Ga", 0.3327, 0.9995, 0.5844], ["Ga", 0.1663, 0.1661, 0.5843], ["Ga", 0.3341, 0.5011, 0.5855], ["Ga", 0.4997, 0.8325, 0.5861], ["Ga", 0.5, 0.3342, 0.5852], ["Ga", 0.6671, 0.6676, 0.585], ["Ga", 0.8333, 0.9999, 0.5853], ["Ga", 0.6668, 0.1668, 0.5843], ["Ga", 0.8339, 0.5006, 0.5847], ["Ga", 0.0005, 0.8331, 0.5847], ["Ga", 0.9993, 0.3335, 0.5848], ["N", 0.0, 0.5, 0.5702], ["N", 0.1667, 0.8333, 0.5702], ["N", 0.0, 0.0, 0.5702], ["N", 0.1667, 0.3333, 0.5702], ["N", 0.3333, 0.6667, 0.5702], ["N", 0.3333, 0.1667, 0.5702], ["N", 0.5, 0.5, 0.5702], ["N", 0.6667, 0.8333, 0.5702], ["N", 0.5, 0.0, 0.5702], ["N", 0.6667, 0.3333, 0.5702], ["N", 0.8333, 0.6667, 0.5702], ["N", 0.8333, 0.1667, 0.5702], ["Ga", 0.0, 0.5, 0.5252], ["Ga", 0.1667, 0.8333, 0.5252], ["Ga", 0.0, 0.0, 0.5252], ["Ga", 0.1667, 0.3333, 0.5252], ["Ga", 0.3333, 0.6667, 0.5252], ["Ga", 0.3333, 0.1667, 0.5252], ["Ga", 0.5, 0.5, 0.5252], ["Ga", 0.6667, 0.8333, 0.5252], ["Ga", 0.5, 0.0, 0.5252], ["Ga", 0.6667, 0.3333, 0.5252], ["Ga", 0.8333, 0.6667, 0.5252], ["Ga", 0.8333, 0.1667, 0.5252], ["N", 0.1667, 0.6667, 0.5105], ["N", 0.3333, 1.0, 0.5105], ["N", 0.1667, 0.1667, 0.5105], ["N", 0.3333, 0.5, 0.5105], ["N", 0.5, 0.8333, 0.5105], ["N", 0.5, 0.3333, 0.5105], ["N", 0.6667, 0.6667, 0.5105], ["N", 0.8333, 1.0, 0.5105], ["N", 0.6667, 0.1667, 0.5105], ["N", 0.8333, 0.5, 0.5105], ["N", 0.0, 0.8333, 0.5105], ["N", 1.0, 0.3333, 0.5105], ["Ga", 0.1667, 0.6667, 0.4656], ["Ga", 0.3333, 1.0, 0.4656], ["Ga", 0.1667, 0.1667, 0.4656], ["Ga", 0.3333, 0.5, 0.4656], ["Ga", 0.5, 0.8333, 0.4656], ["Ga", 0.5, 0.3333, 0.4656], ["Ga", 0.6667, 0.6667, 0.4656], ["Ga", 0.8333, 1.0, 0.4656], ["Ga", 0.6667, 0.1667, 0.4656], ["Ga", 0.8333, 0.5, 0.4656], ["Ga", 0.0, 0.8333, 0.4656], ["Ga", 1.0, 0.3333, 0.4656], ["N", 0.0, 0.5, 0.4509], ["N", 0.1667, 0.8333, 0.4509], ["N", 0.0, 0.0, 0.4509], ["N", 0.1667, 0.3333, 0.4509], ["N", 0.3333, 0.6667, 0.4509], ["N", 0.3333, 0.1667, 0.4509], ["N", 0.5, 0.5, 0.4509], ["N", 0.6667, 0.8333, 0.4509], ["N", 0.5, 0.0, 0.4509], ["N", 0.6667, 0.3333, 0.4509], ["N", 0.8333, 0.6667, 0.4509], ["N", 0.8333, 0.1667, 0.4509], ["Ga", 0.0, 0.5, 0.4059], ["Ga", 0.1667, 0.8333, 0.4059], ["Ga", 0.0, 0.0, 0.4059], ["Ga", 0.1667, 0.3333, 0.4059], ["Ga", 0.3333, 0.6667, 0.4059], ["Ga", 0.3333, 0.1667, 0.4059], ["Ga", 0.5, 0.5, 0.4059], ["Ga", 0.6667, 0.8333, 0.4059], ["Ga", 0.5, 0.0, 0.4059], ["Ga", 0.6667, 0.3333, 0.4059], ["Ga", 0.8333, 0.6667, 0.4059], ["Ga", 0.8333, 0.1667, 0.4059], ["N", 0.1667, 0.6667, 0.3912], ["N", 0.3333, 1.0, 0.3912], ["N", 0.1667, 0.1667, 0.3912], ["N", 0.3333, 0.5, 0.3912], ["N", 0.5, 0.8333, 0.3912], ["N", 0.5, 0.3333, 0.3912], ["N", 0.6667, 0.6667, 0.3912], ["N", 0.8333, 1.0, 0.3912], ["N", 0.6667, 0.1667, 0.3912], ["N", 0.8333, 0.5, 0.3912], ["N", 0.0, 0.8333, 0.3912], ["N", 1.0, 0.3333, 0.3912], ["H", 0.3333, 1.0, 0.3678], ["H", 0.1667, 0.1667, 0.3678], ["H", 0.3333, 0.5, 0.3678], ["H", 0.5, 0.8333, 0.3678], ["H", 0.6667, 0.6667, 0.3678], ["H", 0.6667, 0.1667, 0.3678], ["H", 0.8333, 0.5, 0.3678], ["H", 0.0, 0.8333, 0.3678], ["H", 1.0, 0.3333, 0.3678], ["Ga", 0.9996, 0.499, 0.0002], ["Ga", 0.166, 0.8313, 0.0015], ["Ga", 0.9999, 0.9986, 0.9993], ["Ga", 0.1655, 0.3331, 0.0009], ["Ga", 0.3333, 0.6641, 0.0006], ["Ga", 0.3346, 0.1659, 0.0017], ["Ga", 0.5014, 0.5002, 0.0026], ["Ga", 0.668, 0.8335, 0.9983], ["Ga", 0.5007, 0.001, 0.9975], ["Ga", 0.667, 0.3335, 0.0001], ["Ga", 0.8344, 0.669, 0.0015], ["Ga", 0.8335, 0.1651, 0.9982], ["N", 0.1676, 0.6643, 0.0153], ["N", 0.3352, 0.9977, 0.0145], ["N", 0.1671, 0.166, 0.0144], ["N", 0.3329, 0.4975, 0.0156], ["N", 0.5002, 0.8343, 0.0133], ["N", 0.5012, 0.333, 0.0156], ["N", 0.6679, 0.6693, 0.0156], ["N", 0.8331, 0.0004, 0.0143], ["N", 0.6672, 0.1653, 0.0137], ["N", 0.8336, 0.501, 0.015], ["N", 0.0014, 0.8352, 0.0157], ["N", 0.9968, 0.3308, 0.0149], ["Ga", 0.1667, 0.666, 0.0598], ["Ga", 0.3343, 0.9993, 0.0595], ["Ga", 0.1662, 0.1663, 0.0594], ["Ga", 0.333, 0.4996, 0.0601], ["Ga", 0.5005, 0.8341, 0.0587], ["Ga", 0.5006, 0.3334, 0.0601], ["Ga", 0.6674, 0.668, 0.0599], ["Ga", 0.8331, 0.0002, 0.059], ["Ga", 0.667, 0.1661, 0.0589], ["Ga", 0.8334, 0.5002, 0.0596], ["Ga", 0.0001, 0.834, 0.0599], ["Ga", 0.9988, 0.3326, 0.0595], ["N", 0.0, 0.5, 0.0744], ["N", 0.1667, 0.8333, 0.0744], ["N", 0.0, 0.0, 0.0744], ["N", 0.1667, 0.3333, 0.0744], ["N", 0.3333, 0.6667, 0.0744], ["N", 0.3333, 0.1667, 0.0744], ["N", 0.5, 0.5, 0.0744], ["N", 0.6667, 0.8333, 0.0744], ["N", 0.5, 0.0, 0.0744], ["N", 0.6667, 0.3333, 0.0744], ["N", 0.8333, 0.6667, 0.0744], ["N", 0.8333, 0.1667, 0.0744], ["Ga", 0.0, 0.5, 0.1193], ["Ga", 0.1667, 0.8333, 0.1193], ["Ga", 0.0, 0.0, 0.1193], ["Ga", 0.1667, 0.3333, 0.1193], ["Ga", 0.3333, 0.6667, 0.1193], ["Ga", 0.3333, 0.1667, 0.1193], ["Ga", 0.5, 0.5, 0.1193], ["Ga", 0.6667, 0.8333, 0.1193], ["Ga", 0.5, 0.0, 0.1193], ["Ga", 0.6667, 0.3333, 0.1193], ["Ga", 0.8333, 0.6667, 0.1193], ["Ga", 0.8333, 0.1667, 0.1193], ["N", 0.1667, 0.6667, 0.134], ["N", 0.3333, 1.0, 0.134], ["N", 0.1667, 0.1667, 0.134], ["N", 0.3333, 0.5, 0.134], ["N", 0.5, 0.8333, 0.134], ["N", 0.5, 0.3333, 0.134], ["N", 0.6667, 0.6667, 0.134], ["N", 0.8333, 1.0, 0.134], ["N", 0.6667, 0.1667, 0.134], ["N", 0.8333, 0.5, 0.134], ["N", 0.0, 0.8333, 0.134], ["N", 1.0, 0.3333, 0.134], ["Ga", 0.1667, 0.6667, 0.179], ["Ga", 0.3333, 1.0, 0.179], ["Ga", 0.1667, 0.1667, 0.179], ["Ga", 0.3333, 0.5, 0.179], ["Ga", 0.5, 0.8333, 0.179], ["Ga", 0.5, 0.3333, 0.179], ["Ga", 0.6667, 0.6667, 0.179], ["Ga", 0.8333, 1.0, 0.179], ["Ga", 0.6667, 0.1667, 0.179], ["Ga", 0.8333, 0.5, 0.179], ["Ga", 0.0, 0.8333, 0.179], ["Ga", 1.0, 0.3333, 0.179], ["N", 0.0, 0.5, 0.1937], ["N", 0.1667, 0.8333, 0.1937], ["N", 0.0, 0.0, 0.1937], ["N", 0.1667, 0.3333, 0.1937], ["N", 0.3333, 0.6667, 0.1937], ["N", 0.3333, 0.1667, 0.1937], ["N", 0.5, 0.5, 0.1937], ["N", 0.6667, 0.8333, 0.1937], ["N", 0.5, 0.0, 0.1937], ["N", 0.6667, 0.3333, 0.1937], ["N", 0.8333, 0.6667, 0.1937], ["N", 0.8333, 0.1667, 0.1937], ["Ga", 0.0, 0.5, 0.2387], ["Ga", 0.1667, 0.8333, 0.2387], ["Ga", 0.0, 0.0, 0.2387], ["Ga", 0.1667, 0.3333, 0.2387], ["Ga", 0.3333, 0.6667, 0.2387], ["Ga", 0.3333, 0.1667, 0.2387], ["Ga", 0.5, 0.5, 0.2387], ["Ga", 0.6667, 0.8333, 0.2387], ["Ga", 0.5, 0.0, 0.2387], ["Ga", 0.6667, 0.3333, 0.2387], ["Ga", 0.8333, 0.6667, 0.2387], ["Ga", 0.8333, 0.1667, 0.2387], ["N", 0.1667, 0.6667, 0.2534], ["N", 0.3333, 1.0, 0.2534], ["N", 0.1667, 0.1667, 0.2534], ["N", 0.3333, 0.5, 0.2534], ["N", 0.5, 0.8333, 0.2534], ["N", 0.5, 0.3333, 0.2534], ["N", 0.6667, 0.6667, 0.2534], ["N", 0.8333, 1.0, 0.2534], ["N", 0.6667, 0.1667, 0.2534], ["N", 0.8333, 0.5, 0.2534], ["N", 0.0, 0.8333, 0.2534], ["N", 1.0, 0.3333, 0.2534], ["H", 0.3333, 1.0, 0.2768], ["H", 0.1667, 0.1667, 0.2768], ["H", 0.3333, 0.5, 0.2768], ["H", 0.5, 0.8333, 0.2768], ["H", 0.6667, 0.6667, 0.2768], ["H", 0.6667, 0.1667, 0.2768], ["H", 0.8333, 0.5, 0.2768], ["H", 0.0, 0.8333, 0.2768], ["H", 1.0, 0.3333, 0.2768], ["N", 0.845, 0.6723, 0.6871], ["O", 0.1335, 0.6044, 0.7644], ["O", 0.8406, 0.9827, 0.9054], ["O", 0.8675, 0.3513, 0.8622], ["O", 0.0171, 0.9795, 0.6857], ["O", 0.3392, 0.503, 0.91], ["O", 0.5671, 0.1854, 0.8459], ["O", 0.841, 0.6823, 0.9587], ["O", 0.0298, 0.358, 0.9074], ["Ti", 0.8219, 0.3574, 0.9333], ["Ti", 0.6392, 0.474, 0.9326], ["O", 0.1815, 0.7766, 0.8106], ["Ti", 0.2095, 0.0783, 0.8832], ["O", 0.0305, 0.0676, 0.8572], ["N", 0.3249, 0.2156, 0.8569], ["Hf", 0.018, 0.1742, 0.9308], ["O", 0.6486, 0.025, 0.7292], ["Ti", 0.4655, 0.7809, 0.8657], ["Ti", 0.6464, 0.6737, 0.7142], ["O", 0.1843, 0.8361, 0.6878], ["N", 0.3493, 0.8538, 0.7344], ["O", 0.6934, 0.525, 0.7353], ["Hf", 0.1918, 0.7712, 0.8682], ["Ti", 0.2323, 0.6067, 0.8063], ["Ti", 0.8181, 0.8328, 0.7807], ["O", 0.1387, 0.3305, 0.9589], ["N", 0.8088, 0.3657, 0.7404], ["N", 0.2795, 0.2838, 0.7421], ["O", 0.8322, 0.1615, 0.9537], ["Ti", 0.8449, 0.841, 0.936], ["O", 0.6418, 0.9824, 0.8777], ["Ti", 0.8503, 0.4565, 0.8274], ["N", 0.2, 0.0224, 0.7361], ["O", 0.9805, 0.1351, 0.7264], ["Ti", 0.6999, 0.4164, 0.7687], ["O", 0.7607, 0.9683, 0.7684], ["O", 0.3028, 0.1467, 0.6847], ["N", 0.1483, 0.6426, 0.9075], ["Ti", 0.3424, 0.1708, 0.7612], ["N", 0.98, 0.995, 0.9559], ["O", 0.4843, 0.1643, 0.736], ["N", 0.8739, 0.5536, 0.7871], ["Ti", 0.8222, 0.5028, 0.7082], ["O", 0.6906, 0.3496, 0.6855], ["O", 0.3317, 0.0336, 0.9038], ["Ti", 0.2006, 0.6964, 0.7176], ["N", 0.8172, 0.5023, 0.9115], ["O", 0.6501, 0.6392, 0.9114], ["N", 0.8084, 0.1084, 0.8365], ["Ti", 0.3881, 0.9284, 0.8089], ["O", 0.5291, 0.5523, 0.6864], ["Hf", 0.1004, 0.9847, 0.8169], ["O", 0.7285, 0.5112, 0.8461], ["O", 0.4902, 0.7863, 0.9087], ["Ti", 0.9744, 0.8231, 0.7116], ["O", 0.3564, 0.1577, 0.9602], ["Ti", 0.4654, 0.1575, 0.9319], ["Ti", 0.6333, 0.1728, 0.7108], ["Ti", 0.3349, 0.0011, 0.7095], ["O", 0.9614, 0.2457, 0.7862], ["N", 0.1487, 0.1787, 0.7998], ["O", 0.5216, 0.5166, 0.9604], ["O", 0.8854, 0.9465, 0.8158], ["Ti", 0.7862, 0.9351, 0.8581], ["O", 0.398, 0.9013, 0.8514], ["Ti", 0.1604, 0.3079, 0.7702], ["O", 0.2596, 0.469, 0.7918], ["O", 0.3319, 0.6317, 0.9586], ["N", 0.2605, 0.6322, 0.8522], ["N", 0.0005, 0.8522, 0.7812], ["Ti", 0.5121, 0.8664, 0.7559], ["O", 0.5201, 0.0209, 0.9537], ["Ti", 0.7054, 0.1725, 0.8648], ["O", 0.0346, 0.4813, 0.817], ["Ti", 0.0201, 0.189, 0.8291], ["O", 0.1371, 0.3021, 0.6841], ["O", 0.9688, 0.7821, 0.9071], ["O", 0.1412, 0.9172, 0.8572], ["Ti", 0.8514, 0.6362, 0.8796], ["O", 0.6847, 0.6615, 0.7964], ["Ti", 0.7994, 0.9842, 0.7233], ["O", 0.0749, 0.3904, 0.7401], ["Hf", 0.6524, 0.9841, 0.9266], ["O", 0.4771, 0.4951, 0.854], ["Ti", 0.5043, 0.6454, 0.9331], ["N", 0.9975, 0.497, 0.9562], ["O", 0.5513, 0.7301, 0.7401], ["Ti", 0.9986, 0.3134, 0.704], ["N", 0.5586, 0.0145, 0.7887], ["Ti", 0.6404, 0.6316, 0.8371], ["O", 0.0142, 0.6886, 0.7312], ["O", 0.9831, 0.4763, 0.6879], ["Ti", 0.9555, 0.4136, 0.7718], ["Ti", 0.4478, 0.2274, 0.8255], ["O", 0.1898, 0.2081, 0.9071], ["O", 0.6988, 0.8473, 0.6887], ["Ti", 0.0737, 0.4608, 0.8683], ["Ti", 0.0162, 0.6726, 0.9361], ["O", 0.2809, 0.6447, 0.6887], ["O", 0.1401, 0.8022, 0.9601], ["N", 0.6674, 0.8292, 0.9543], ["N", 0.3244, 0.065, 0.8025], ["N", 0.8332, 0.8309, 0.7345], ["Ti", 0.1684, 0.1492, 0.7116], ["N", 0.6058, 0.787, 0.843], ["O", 0.3927, 0.7627, 0.7907], ["N", 0.4968, 0.3358, 0.9096], ["O", 0.6916, 0.1887, 0.908], ["N", 0.7645, 0.3033, 0.799], ["Ti", 0.7536, 0.1194, 0.7954], ["Ti", 0.1705, 0.5161, 0.934], ["O", 0.5152, 0.3303, 0.7882], ["O", 0.8196, 0.1773, 0.6873], ["O", 0.8057, 0.7636, 0.8602], ["O", 0.9906, 0.6224, 0.8578], ["Ti", 0.043, 0.7124, 0.7773], ["Ti", 0.3754, 0.3751, 0.8863], ["N", 0.501, 0.0563, 0.6844], ["O", 0.1246, 0.3431, 0.8529], ["N", 0.6673, 0.3355, 0.9564]]}, "definitions": "The barrier for holes is the channel's valence edge less the insulator's, and that for electrons is the insulator's conduction edge less the channel's. By our own rule, the glass's valence edge passes over one filled level for every 20 anions, which in oxides usually puts it 0.2 to 0.7 eV under the highest, and with nitrogen can put it further. Its conduction edge passes over up to as many empty levels that are spread over fewer than ten atoms.", "run_times": ["r²SCAN and HSE06 on the channel's crystal (4 atoms): 11 s on 16 vCPUs (Intel Xeon).", "melt, quench and vibrations of the glass with PET-MAD, 6 runs (107 atoms): 2,542 to 2,657 s each on 4 vCPUs (AMD EPYC).", "r²SCAN relaxation of the glass in the DFT code, 5 runs (107 atoms): 123 to 407 s each on 16 vCPUs (AMD EPYC).", "levels of the glass in the DFT code, once with HSE06 and twice with dielectric-dependent PBE0, 5 runs (107 atoms): 309 to 614 s each on 16 vCPUs (AMD EPYC).", "r²SCAN relaxation of the glass in the DFT code, with no result: 246 s on 16 vCPUs (AMD EPYC).", "melt and quench of the insulator on the channel with PET-MAD, 10 runs (288 atoms): 973 to 1,714 s each on 16 vCPUs (AMD EPYC, Intel Xeon).", "r²SCAN relaxation of the stack in the DFT code, 10 runs (378 atoms): 378 to 1,213 s each on 16 vCPUs (AMD EPYC, Intel Xeon)."]}